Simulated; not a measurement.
{"property": "hyperfine couplings of a paramagnetic defect, as ESR and ENDOR would see them", "host": "α-quartz SiO₂", "formula": "SiO2", "defect": "F on a site of O next to a vacancy of Si", "symbol": "F_O–v_Si", "charge": 0, "spin_S": "1/2", "method": "Every coupling is calculated by DFT, and not measured, in the plane-wave PAW program VASP 6.6.1 (a patched build), with the tensors as in Szász, Hornos, Marsman and Gali (Phys. Rev. B 88, 075202). Each is under its method's name: the screened hybrid HSE06; DD-PBE0, an unscreened hybrid with a share of 1/ε∞ = 0.417 of exact exchange (with ε∞ from r²SCAN in our DFT code); the meta-GGA r²SCAN; or the GGA PBEsol. With less exact exchange a trapped carrier tends to spread further. The cell has 144 sites, on r²SCAN's lattice from our DFT code, with the Γ point alone, a cutoff of 400 eV and the PAW files F, O and Si_GW. The starting structure and the spin came from an earlier search over sites, shapes and spins, in r²SCAN and HSE06 in our DFT code. HSE06 relaxed it at that spin, aiming at forces under 0.05 eV/Å. Each method was then made self-consistent at that one structure and spin, from HSE06's orbitals. The contact term includes VASP's perturbative term for the core's polarisation at F and O, which VASP finds with a GGA's potential in every method. It leaves out the frozen core's polarisation at Si. The calculation is scalar-relativistic, with no spin–orbit coupling, and so has no g shift and no orbital term. It has no vibrations either. Nuclear spins, moments and abundances are from EasySpin's table, after Stone (IAEA INDC(NDS)-0658 and 0650).", "lab_check": "For nuclei other than transition-metal guests' own, the method passed its check against 73 measured couplings of 45 centres: HSE06's median error in a coupling's size was 7%, with 65 within 30%. DD-PBE0's was 7%, r²SCAN's 10% and PBEsol's 19%. HSE06's median error in 16 measured quadrupole couplings' sizes was 8%, and 58 of 71 centres had the point group of their source's model. Signs weren't checked, and many of the measured values were read from abstracts or from others' tables. Another 8 measured centres have no finished calculation.", "known_error": "In tests in HSE06 on a few centres, the largest coupling of the atom with the most spin changed by up to 7% in a cell twice as large (5 centres, in SiC, AlN, Si₃N₄ and HfO₂), by up to 3% with a higher cutoff and finer grids (9 centres), and by under 1% when relaxed further (10). In the first two of those tests, weaker couplings changed by up to 11% and 6%. All of those were at the Γ point. For five more centres in smaller cells of InGaZnO₄, In₂O₃ and ZnO, three of them at a mean-value point, the higher cutoff and finer grids changed none by over 4%. In narrower gaps the spin reaches further, and the errors are larger: for Se⁺ in Si, in PBEsol, 512 sites on a mesh changed the nearest Si's coupling by about 20%, and a weaker one by over a factor of two. Each PAW file was tested on a few small radicals or free ions, against all-electron X2C in PySCF in the same functional, with the coupling's operator by our own code. Each isotope below has VASP's error in a for the worst test with s-like spin, and for the worst with pure p or d spin, whose a comes from polarisation alone, where there was such a test. Those errors are percentages of the all-electron HSE06 value, and a positive one lies on the side away from zero. With p or d spin, much of r²SCAN's and PBEsol's difference from HSE06 in a is this error in the core's treatment, so b and the atoms' spins compare the functionals more fairly. The field gradients weren't tested in that way. Quadrupole couplings of B, Zn, Ga, Ge and In may be somewhat off. Searching 61 defects again, with three times the random moves, found a lower state at 7 of their 183 stable charges (4%).", "definitions": "Couplings are for H = S·A·I, with the state's whole spin S, and include the sign of the isotope's magnetic moment. The isotropic part a is the contact term. The axial part b is half of the dipolar principal value of largest size, so an axial tensor has a + 2b along its axis and a − b across it. At g = 2, 28.0 MHz splits a line by 1 mT. Vzz is the electric field gradient's principal value of largest size, and η is |Vxx − Vyy|/|Vzz|. In the methods other than HSE06, b and Vzz are from the principal values whose axes lie nearest to HSE06's. An atom's spin is the net spin, in electrons, of all the space that is nearer to it than to any other atom, so a vacancy's is shared among its neighbours. The parts by angular momentum are those within its PAW sphere, which misses much of a diffuse orbital and can take in some of a neighbour's. Places are in Å from the defect's middle. They and the axes are in the Cartesian frame of the primitive cell below. A small v is a vacancy.", "structure_in_HSE06": {"in_words": "One F lies 0.39 Å from a 2-fold site of O, with 1 Si at 1.58 Å. A 4-fold site of Si is empty, 2.00 Å from the F. Of the host's other atoms, these have drawn together: O–O from 2.65 to 1.45 Å.", "atoms_as_element_x_y_z_spin": ["F -0.59 0.36 -0.72 0.00", "O 1.17 0.55 1.26 0.01", "Si -2.02 -0.10 -1.18 0.00", "O 2.28 -0.20 0.71 0.00", "O -0.01 -2.00 1.28 0.92"]}, "spin_on_all_atoms_by_element": {"HSE06": {"F": 0.0, "O": 1.0, "Si": 0.0}, "DD-PBE0": {"F": 0.0, "O": 1.0, "Si": 0.0}, "r²SCAN": {"F": 0.0, "O": 1.01, "Si": -0.01}, "PBEsol": {"F": 0.0, "O": 1.0, "Si": 0.0}}, "isotopes": {"¹⁹F": {"I": "1/2", "γ/2π_MHz/T": 40.078, "natural_abundance_percent": 100.0, "tests_on_radicals": {"with s-like spin": {"all_electron_a_in_HSE06_MHz": 999, "VASP's_error_percent": {"HSE06": -1, "r²SCAN": 7, "PBEsol": 0}}, "with pure p spin": {"all_electron_a_in_HSE06_MHz": 153, "VASP's_error_percent": {"HSE06": 32, "r²SCAN": 205, "PBEsol": 59}}, "VASP's_error_in_b_in_HSE06_percent": 1}}, "¹⁷O": {"I": "5/2", "γ/2π_MHz/T": -5.774, "Q_barn": -0.0256, "natural_abundance_percent": 0.038, "tests_on_radicals": {"with s-like spin": {"all_electron_a_in_HSE06_MHz": -275, "VASP's_error_percent": {"HSE06": 3, "r²SCAN": 15, "PBEsol": 6}}, "with pure p spin": {"all_electron_a_in_HSE06_MHz": -58.8, "VASP's_error_percent": {"HSE06": 5, "r²SCAN": 69, "PBEsol": 19}}, "VASP's_error_in_b_in_HSE06_percent": 2}}, "²⁹Si": {"I": "1/2", "γ/2π_MHz/T": -8.465, "natural_abundance_percent": 4.6832, "tests_on_radicals": {"with s-like spin": {"all_electron_a_in_HSE06_MHz": -416, "VASP's_error_percent": {"HSE06": 1, "r²SCAN": -5, "PBEsol": 2}}, "with pure p spin": {"all_electron_a_in_HSE06_MHz": -145, "VASP's_error_percent": {"HSE06": 3, "r²SCAN": -15, "PBEsol": 8}}, "VASP's_error_in_b_in_HSE06_percent": -1}}}, "about_the_shells": "No symmetry was imposed on the runs. The approximate point group has those of the crystal's operations that keep the nearby atoms within 0.07 Å (0.2 Å in a flexible network, if its bonds match), and the main spins and their couplings within 15%, in HSE06 or on a mesh if one was run. Spins and tensors are averaged over it, since the supercell and its k-point often have less symmetry than the defect. Where they split like nuclei by more than that, the group found is too low. A shell is the nuclei of one element that lie about as far from the defect's middle and whose principal values match within about 5% of the largest, by symmetry or by chance. Its values are their mean, and its place, neighbours and axis are those of one of them. Only the defect's own atoms, those with the most spin and the most strongly coupled are given, and none that lies nearly as close to the defect's image in the next cell. The values are for one frozen structure, whose spin can be gathered on fewer atoms than ESR finds. A real centre that hops or tunnels between like distortions shows their average, and one on another of the host's sites may differ.", "approximate_point_group": "C1", "shells": [{"nucleus": "¹⁹F", "count": 1, "role": "the defect's own", "place_Å": "-0.59 0.36 -0.72", "from_the_nearest_atom_with_the_most_spin_Å": 3.15, "neighbours": "1 Si at 1.58 Å", "spin_on_each_atom": {"HSE06": -0.001, "DD-PBE0": -0.001, "r²SCAN": -0.001, "PBEsol": -0.001}, "isotropic_a_MHz": {"HSE06": -1.45, "DD-PBE0": -1.5, "r²SCAN": -2.39, "PBEsol": -1.55}, "core's_part_of_a_in_HSE06_MHz": 0.15, "axial_b_MHz": {"HSE06": 1.82, "DD-PBE0": 1.84, "r²SCAN": 1.6, "PBEsol": 1.69}, "principal_values_in_HSE06_MHz": [-3.41, -3.13, 2.2], "axis_of_b_in_HSE06": "-0.22 0.70 -0.68"}, {"nucleus": "¹⁷O", "count": 1, "role": "the one with the most spin in HSE06", "place_Å": "-0.01 -2.00 1.28", "neighbours": "1 Si at 1.65 Å", "spin_on_each_atom": {"HSE06": 0.924, "DD-PBE0": 0.944, "r²SCAN": 0.9, "PBEsol": 0.817}, "spin_in_its_sphere_in_HSE06": {"s": 0.012, "p": 0.72}, "isotropic_a_MHz": {"HSE06": -38.2, "DD-PBE0": -48.2, "r²SCAN": -92.4}, "core's_part_of_a_in_HSE06_MHz": 113, "axial_b_MHz": {"HSE06": -135, "DD-PBE0": -137, "r²SCAN": -133, "PBEsol": -118}, "principal_values_in_HSE06_MHz": [-308, 97.6, 95.7], "axis_of_b_in_HSE06": "0.47 0.76 0.44", "quadrupole_coupling_eQVzz/h_MHz": {"HSE06": -15.7, "DD-PBE0": -15.9, "r²SCAN": -15.3, "PBEsol": -13.6}, "η_in_HSE06": 0.47}, {"nucleus": "²⁹Si", "count": 1, "place_Å": "-0.95 -2.43 2.58", "from_the_nearest_atom_with_the_most_spin_Å": 1.65, "neighbours": "4 O at 1.61 to 1.65 Å", "spin_on_each_atom": {"HSE06": -0.002, "DD-PBE0": -0.002, "r²SCAN": -0.005, "PBEsol": -0.003}, "spin_in_its_sphere_in_HSE06": {"s": -0.005, "p": -0.009, "d": 0.006}, "isotropic_a_MHz": {"HSE06": 43.7, "DD-PBE0": 45.7, "r²SCAN": 45.6, "PBEsol": 42.2}, "axial_b_MHz": {"HSE06": -1.25, "DD-PBE0": -1.12, "r²SCAN": -1.09, "PBEsol": -1.18}, "principal_values_in_HSE06_MHz": [45.2, 44.7, 41.2], "axis_of_b_in_HSE06": "-0.47 -0.04 0.88"}, {"nucleus": "¹⁷O", "count": 1, "place_Å": "-1.88 -3.56 1.92", "from_the_nearest_atom_with_the_most_spin_Å": 2.52, "neighbours": "2 Si at 1.61 to 1.62 Å", "spin_on_each_atom": {"HSE06": 0.053, "DD-PBE0": 0.041, "r²SCAN": 0.065, "PBEsol": 0.085}, "spin_in_its_sphere_in_HSE06": {"s": 0.001, "p": 0.048}, "isotropic_a_MHz": {"HSE06": -2.97, "DD-PBE0": -5.2, "r²SCAN": -5.48, "PBEsol": 0.45}, "core's_part_of_a_in_HSE06_MHz": 8.28, "axial_b_MHz": {"HSE06": -10.3, "DD-PBE0": -8.36, "r²SCAN": -12.4, "PBEsol": -14.7}, "principal_values_in_HSE06_MHz": [-23.6, 7.34, 7.31], "axis_of_b_in_HSE06": "0.70 0.50 -0.50", "quadrupole_coupling_eQVzz/h_MHz": {"HSE06": -5.08, "DD-PBE0": -5.27, "r²SCAN": -4.75, "PBEsol": -4.57}, "η_in_HSE06": 0.46}, {"nucleus": "¹⁷O", "count": 1, "place_Å": "1.17 0.55 1.26", "from_the_nearest_atom_with_the_most_spin_Å": 2.81, "neighbours": "1 O at 1.45 Å and 1 Si at 1.69 Å", "spin_on_each_atom": {"HSE06": 0.012, "DD-PBE0": 0.008, "r²SCAN": 0.02, "PBEsol": 0.054}, "spin_in_its_sphere_in_HSE06": {"s": 0.001, "p": 0.009}, "isotropic_a_MHz": {"HSE06": -7.57, "DD-PBE0": -6.41, "r²SCAN": -11.4, "PBEsol": -15.2}, "core's_part_of_a_in_HSE06_MHz": 1.5, "axial_b_MHz": {"HSE06": -2.21, "DD-PBE0": -1.62, "r²SCAN": -3.69, "PBEsol": -9.04}, "principal_values_in_HSE06_MHz": [-12.0, -5.41, -5.3], "axis_of_b_in_HSE06": "0.47 0.83 -0.30", "quadrupole_coupling_eQVzz/h_MHz": {"HSE06": -19.5, "DD-PBE0": -20.0, "r²SCAN": -19.3, "PBEsol": -18.2}, "η_in_HSE06": 0.35}, {"nucleus": "²⁹Si", "count": 1, "place_Å": "-1.90 -4.63 0.71", "from_the_nearest_atom_with_the_most_spin_Å": 3.29, "neighbours": "4 O at 1.61 to 1.62 Å", "spin_on_each_atom": {"HSE06": 0.0, "DD-PBE0": -0.001, "r²SCAN": 0.0, "PBEsol": 0.001}, "isotropic_a_MHz": {"HSE06": 0.97, "DD-PBE0": 1.14, "r²SCAN": 1.07, "PBEsol": 0.26}, "axial_b_MHz": {"HSE06": -0.59, "DD-PBE0": -0.56, "r²SCAN": -0.65, "PBEsol": -0.7}, "principal_values_in_HSE06_MHz": [1.63, 1.49, -0.22], "axis_of_b_in_HSE06": "0.59 0.79 0.19"}], "agreement_between_methods": {"about": "Each is against HSE06. The overlap is 1 − Σ|s − s′|/Σ(|s| + |s′|) over all atoms, and is 1 where their spins are the same. The counts and the mean are over the shells above that have a principal value of 5 MHz or more in HSE06, and the mean is of the changes' sizes, in the principal value whose axis lies nearest to that of HSE06's largest.", "DD-PBE0": {"overlap_of_the_atoms'_spins": 0.98, "shells_with_the_same_sign_of_a": "4 of 4", "same_strongest_shell": true, "mean_change_in_the_largest_principal_value_percent": 9}, "r²SCAN": {"overlap_of_the_atoms'_spins": 0.97, "shells_with_the_same_sign_of_a": "4 of 4", "same_strongest_shell": true, "mean_change_in_the_largest_principal_value_percent": 26}, "PBEsol": {"overlap_of_the_atoms'_spins": 0.89, "shells_with_the_same_sign_of_a": "3 of 4", "same_strongest_shell": true, "mean_change_in_the_largest_principal_value_percent": 55}}, "host_crystal": {"space_group": "P3_221", "primitive_cell_Å": ["4.9192 0.0000 0.0000", "-2.4596 4.2602 0.0000", "0.0000 0.0000 5.4160"], "supercell_matrix": [[-2, 1, 0], [-2, -3, 0], [2, 1, 2]], "nearest_image_Å": 13}, "run_times": ["a rough start in PBEsol or PBEsol+U, an HSE06 relaxation, and the couplings in HSE06 and then in the three other methods, in VASP (143 atoms): 9,649 s on 16 vCPUs (AMD EPYC)."]}